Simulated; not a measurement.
{"formula": "Nb2RuB2", "space_group": "P4/mnc", "property": "a calculation that gave no result", "of": {"calculation": "a search for hops corrected by DFT", "settings": {"ion": "B", "by": "interstitial", "directions": 3}}, "method": {"name": "a search for hops corrected by DFT, for the crystal as relaxed in r²SCAN", "program": "UPET 0.3.1, and the DFT code"}, "structure": {"cell": {"a": 5.899, "c": 6.811}, "sites": [["Nb", "8h", 0.1667, 0.313, 0], ["Ru", "4e", 0, 0, 0.2792], ["B", "8g", 0.1122, 0.6122, 0.25]], "relaxed_in": "r²SCAN", "starting_structure": "a calculated one from the Open Quantum Materials Database"}, "ground_state": {"method": "r²SCAN", "program": "dft", "energy_above_hull_meV_per_atom": 33, "magnetic_order": "none"}, "notes_on_the_results": {"notes": ["No barrier is given for interstitial B in all three directions, since DFT didn't settle the saddle in 10 steps from the learned potential's structure. The search ran in the learned potential PET-MAD, in a supercell of 80 atoms that repeats every 10.8 Å, with the crystal's lattice held. The interstitial is neutral, since the crystal is a metal. As the potential relaxes it in this supercell, without DFT, the interstitial can rest in several forms. Form A is at (0.00, 0.00, 0.00), with 2 Ru at 2.00 Å and 4 Nb at 2.17 Å. Form B, which is 0.32 eV higher, is at (0.00, 0.00, 0.50), with 2 Ru at 1.97 Å and 4 Nb at 2.22 Å. Form C, which is 2.05 eV higher, is at (0.19, 0.31, 0.25), with 3 B at 1.70 to 1.76 Å, 2 Nb at 2.03 Å and 2 Ru at 2.13 Å. Form D, which is 2.15 eV higher, is at (0.23, 0.07, 0.25), with 1 B at 1.52 Å and 1 Ru at 1.83 Å. Form E, which is 2.21 eV higher, is at (0.43, 0.21, 0.00), with 2 B at 1.76 Å, 3 Nb at 2.00 to 2.29 Å and 2 Ru at 2.20 Å. Form F, which is 2.26 eV higher, is a pair of B atoms 1.52 Å apart that share one B site. In r²SCAN, form A is the lowest, and form B is 0.14 eV higher, form C is 1.69 eV higher, form E is 1.73 eV higher and form F is 1.86 eV higher. Energies are counted from the interstitial's lowest form, and the potential's values, in the same supercell, are in brackets. Those values, all of the potential's other figures below and the lengths of the hops come from structures that the potential relaxed and DFT didn't. The interstitial's hops calculated in r²SCAN are one from form C to form F, in which 2 atoms move together, by 1.82 and 0.76 Å, with its saddle at 2.16 eV (2.81); one from form C to form C, in which 2 atoms move together, by 1.81 and 1.68 Å, at 2.50 eV (3.03); one from form C to form D, in which 2 atoms move together, by 1.81 and 0.99 Å, at 2.51 eV (3.03); one from form C to form F, in which 2 atoms move together, by 1.31 and 0.76 Å, at 2.51 eV (3.03); one from form E to form D, in which 2 atoms move together, by 1.82 and 0.99 Å, at 2.62 eV (3.00); one from form E to form F, in which 2 atoms move together, by 1.45 and 0.76 Å, at 2.62 eV (3.01); one from form F to form D, of 0.76 Å along ⟨221⟩, at 6.46 eV (2.27). DFT's steps broke off before they had settled the saddle at 6.46 eV, so that energy is only the last step's, and is no result. The potential's own energies, on structures that it relaxed and DFT didn't, give 3.03 eV in this supercell. Taken as they stand, DFT's give a path in all three directions at 2.62 eV. That figure comes from a run that broke down, so it is no result. In the supercell the potential has 3.00 eV for the saddle that limits its own easiest path, and on the same structures, with no atom moved, a second potential, PET-OMat, has 2.81 eV."]}, "run_times": {"this_calculation": ["The learned potential PET-MAD, relaxations and nudged elastic bands for an interstitial's hops, then single points of the smaller cell in PET-OMat (81 atoms, at least 11 paths, minima and saddles relaxed again with 321 atoms): 2.0 h on 16 vCPUs (AMD EPYC).", "The learned potential PET-MAD, finite-difference Hessian to precondition DFT's steps, 12 runs (81 atoms): 58 s to 1.8 min each on 4 vCPUs, summing to 14 min.", "r²SCAN single point, 47 runs (81 atoms, 75 k-points): 30 s to 3.4 min each on 16 vCPUs (AMD EPYC), summing to 1.8 h.", "Together these used 62 vCPU-hours."]}}